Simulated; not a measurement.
{"formula": "C33H33Fe3MoO3P3", "space_group": "R3", "property": "refractive index and optical absorption", "method": {"name": "r²SCAN+rVV10 by independent particles, moved to HSE06's gap, without excitons, local fields, phonons or spin–orbit coupling", "program": "dft"}, "notes": ["The onsets rest on HSE06's gap, which is too narrow in such crystals, and leave out excitons, which lower a real edge and so take back much of that error, or reverse it. In our two tests, that gap lay 0.3 and 0.4 eV above the measured edge of absorption.", "Coordinates of k are in the reciprocal axes of the conventional cell.", "The remaining notes are on the crystal's structure and ground state.", "In a crystal of molecules, the gap in r²SCAN+rVV10 was typically 35 to 45% narrower than by G₀W₀ in our tests."], "caution": "Some of these results are doubtful; see the notes after them.", "structure": {"cell": {"a": 19.377, "c": 6.851}, "sites": [["Mo", "3a", 0, 0, 0.0054], ["Fe", "9b", 0.0441, 0.5227, 0.6486], ["H", "9b", 0.0055, 0.9183, 0.5763], ["H", "9b", 0.0089, 0.7208, 0.1342], ["H", "9b", 0.0433, 0.8671, 0.2549], ["H", "9b", 0.0451, 0.2461, 0.3097], ["H", "9b", 0.0531, 0.6197, 0.334], ["H", "9b", 0.0554, 0.3485, 0.8038], ["H", "9b", 0.1358, 0.402, 0.2144], ["H", "9b", 0.1432, 0.4651, 0.5303], ["H", "9b", 0.148, 0.7203, 0.1048], ["H", "9b", 0.174, 0.1288, 0.7836], ["H", "9b", 0.2074, 0.4045, 0.6903], ["C", "9b", 0.0201, 0.4371, 0.4458], ["C", "9b", 0.0353, 0.5992, 0.8371], ["C", "9b", 0.0482, 0.2295, 0.811], ["C", "9b", 0.0574, 0.4972, 0.9298], ["C", "9b", 0.0556, 0.5672, 0.3755], ["C", "9b", 0.0855, 0.8467, 0.2356], ["C", "9b", 0.0915, 0.0244, 0.1749], ["C", "9b", 0.1004, 0.8934, 0.7663], ["C", "9b", 0.1407, 0.7688, 0.1569], ["C", "9b", 0.1545, 0.3581, 0.2146], ["C", "9b", 0.1639, 0.3429, 0.7173], ["P", "9b", 0.0153, 0.9071, 0.7775], ["O", "9b", 0.1446, 0.0419, 0.2813]], "relaxed_in": "r²SCAN+rVV10", "starting_structure": "a measured one from the Crystallography Open Database"}, "values": {"refractive_index_at_long_wavelengths": 1.9, "electronic_permittivity": 3.6, "refractive_index_at_589_nm": 1.94, "refractive_index_at_589_nm_by_polarisation": {"across c": 1.91, "along c": 2.02}, "birefringence_at_long_wavelengths": 0.095, "birefringence_at_589_nm": 0.114, "abbe_number": 26, "onset_of_direct_absorption_at_1_per_μm_eV": 4.52, "onset_above_band_gap_eV": 0.1, "onset_of_direct_absorption_at_10_per_μm_eV": 4.91, "direct_absorption_at_589_nm_per_μm": 0, "efficiency_of_an_ideal_solar_cell_0.5_μm_thick_by_direct_absorption_percent": 0.0}, "ground_state": {"method": "r²SCAN+rVV10", "program": "dft", "energy_above_hull_meV_per_atom": 258, "magnetic_order": "none"}, "notes_on_the_results": {"notes": ["The shift to HSE06's gap, of 1.38 eV, is probably set by d or f levels. It would then be false for the other transitions, and this spectrum far from the real one.", "Every transition is moved up by 1.38 eV, which makes the least direct gap 4.42 eV, as in HSE06. That is also its band gap.", "The transition across r²SCAN+rVV10's least direct gap, at the zone-boundary point k = (0.5, 0, 0.5), is forbidden or nearly so: its Kane energy 2|p|²/m is under 0.01 eV. The first transition at that point whose mean Kane energy is 1 eV or more lies 0.98 eV higher.", "Some polarisation reaches 1 per μm at 4.48 eV, and at 4.58 eV all of them do, a spread of 0.10 eV. By axis, it is first reached at 4.58 eV across c and 4.48 eV along c.", "Up to 11 eV, the mean ε₂, smoothed by 0.1 eV, has peaks of 3.1 at 5.4 eV, 5.9 at 6.6 eV and 4.0 at 9.2 eV.", "If this gap lies between the filled and the empty d levels of Fe, HSE06 may overstate it, since in pyrite it sets such levels over 1 eV farther apart than GW does (Zhang and Jiang, 2021, Front. Chem. 9, 747972). The onsets would then be too high, and the index too low."], "on_the_method": {"known_error": "In our test on pyrite, in which so large a shift was set by d levels, this method put the edge of absorption over 1 eV too high."}}, "run_times": {"this_property": ["HSE06 single point with band energies (76 atoms, 7 k-points, bands at 5 k-points): 77 s on 16 vCPUs (AMD EPYC).", "r²SCAN+rVV10 single point with independent-particle optics (76 atoms, 28 k-points, 331 bands, k·p interpolation between the k-points): 48 s on 16 vCPUs (AMD EPYC).", "r²SCAN+rVV10 single point with independent-particle optics (76 atoms, 28 k-points, 1 k-point for the optics, 126 empty bands): 52 s on 16 vCPUs (AMD EPYC).", "Together these used 47 vCPU-minutes."]}}